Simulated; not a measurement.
{"formula": "Ba6AsP2Cl3", "space_group": "C2/m", "property": "orbital make-up of the electronic states", "method": {"name": "r²SCAN+rVV10, with Löwdin's projections of the states", "program": "our DFT code", "known_error": "In our tests on 61 crystals, our DFT code and VASP agreed within 0.05 eV on a centre and 1 point on a share nine times in ten, but another choice of orbitals often changes a share by 10 to 60% of itself, and typically moves a centre by 0.1 eV, or by 0.3 for an early metal's d and 0.7 for a metal's p."}, "notes": ["Our DFT code projects the states on free atoms' orbitals, made orthogonal by Löwdin's method, and our own script averages over energy, so counts and shares are approximate.", "A shell's centre is the mean energy of the middle 80% of its filled states, over all its element's atoms, and its marks are the means around their 10% and 90% points. Its count includes its share of the bonds, so a formally empty shell has one too.", "Energies are from the valence-band top, and states are counted down to −17 eV. A shell may have gaps between its marks, so its centre is a mean and needn't be a level. Weight in a distant band can pull a mark far out, and the centre too.", "The shares of the highest filled and the lowest empty state are means over any states that are degenerate with them. Those within 0.3 eV can differ, since a flatter band nearby can outweigh that state.", "The rest of the states lies in shells that aren't named, such as most elements' outer s, or in no orbital, as between the atoms. Most metals' empty p shells aren't projected on, so their neighbours' counts and shares take in part of that weight.", "The empty d shell of Ba is projected on for the shares, and not for the counts.", "The d shell of Ba is wide enough to take in part of the neighbours' states, so its weight in the filled states can be too high.", "These states are calculated without spin–orbit coupling, which would split Ba 5p.", "The remaining notes are on the crystal's structure and ground state.", "The gap in r²SCAN+rVV10 is typically 20 to 30% too narrow, by our tests."], "structure": {"cell": {"a": 8.091, "b": 14.015, "c": 7.914, "beta": 109.93}, "sites": [["Ba", "4i", 0.2615, 0, 0.7714], ["Ba", "8j", 0.2448, 0.1688, 0.2279], ["As", "2a", 0, 0, 0], ["P", "4g", 0, 0.3334, 0], ["Cl", "2d", 0, 0.5, 0.5], ["Cl", "4h", 0, 0.1664, 0.5]], "relaxed_in": "r²SCAN+rVV10", "starting_structure": "a calculated one from the Alexandria database"}, "values": {"filled_shells": {"Ba 5p": {"electrons_per_atom": 6.0, "centre_eV": -12.8, "lower_mark_eV": -13.1, "upper_mark_eV": -12.5}, "As 4s": {"electrons_per_atom": 1.8, "centre_eV": -8.24, "lower_mark_eV": -9.7, "upper_mark_eV": -8.2}, "As 4p": {"electrons_per_atom": 5.0, "centre_eV": -0.29, "lower_mark_eV": -1.1, "upper_mark_eV": -0.1}, "P 3p": {"electrons_per_atom": 5.0, "centre_eV": -0.38, "lower_mark_eV": -1.0, "upper_mark_eV": -0.1}, "Cl 3p": {"electrons_per_atom": 5.8, "centre_eV": -4.62, "lower_mark_eV": -4.8, "upper_mark_eV": -4.5}}, "shares_within_0.3_eV_of_the_valence_band_top_percent": {"P 3p": 41, "As 4p": 28, "Ba 5d": 26, "Cl 3p": 1, "the rest": 4}, "shares_within_0.3_eV_of_the_conduction_band_bottom_percent": {"Ba 5d": 95, "P 3p": 1, "Cl 3p": 1, "As 4p": 1, "the rest": 3}, "shares_of_the_highest_filled_state_percent": {"As 4p": 39, "P 3p": 32, "Ba 5d": 25, "Cl 3p": 1, "the rest": 3}, "shares_of_the_lowest_empty_state_percent": {"Ba 5d": 97, "the rest": 3}}, "ground_state": {"method": "r²SCAN+rVV10", "program": "our DFT code", "energy_above_hull_meV_per_atom": 0, "magnetic_order": "none"}, "notes_on_the_results": {"notes": ["The highest energy at which Ba 5p holds most of the states is −12.63 eV, and the next band begins 4.35 eV above that."]}, "run_times": {"this_property": ["Our DFT code, r²SCAN+rVV10 single point with density of states, 2 runs (12 atoms, 4×4×4 k-mesh, 648-point k-mesh for the density of states): 25 to 26 s each on 16 vCPUs (AMD EPYC).", "Of these, the runs added for the analysis of the shells (methods run: r²SCAN+rVV10) used 6.9 vCPU-minutes.", "Of these, the runs added for the analysis of the band edges (methods run: r²SCAN+rVV10) used 6.7 vCPU-minutes.", "A calculation may also rest on runs that weren't added for it."]}}